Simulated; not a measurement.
{"formula": "RbLiGe2Cl6", "space_group": "C2/c", "property": "electric field gradients and quadrupole couplings", "method": {"name": "r²SCAN+rVV10", "program": "dft", "known_error": "In our tests on 74 crystals, 83 quadrupole couplings of various elements lay typically 10% from the measured ones, and within 25% four times in five, though small ones can be far off."}, "notes": ["The gradients are for atoms at rest. Vzz is the tensor's principal value of largest size. A coupling is the size of eQVzz/h, for the isotope's tabulated quadrupole moment Q (Stone, IAEA, INDC(NDS)-0833, 2021). A site's number counts its element's sites in the structure's order.", "The remaining notes are on the crystal's structure and ground state.", "The gap of a halide in r²SCAN+rVV10 is typically 25 to 35% too narrow, by our tests."], "caution": "The crystal's structure or ground state is in some doubt; see the notes after the results.", "values": {"sites": {"Rb": {"Vzz_1e21_V_per_m2": -2.85, "asymmetry": 0.52, "isotope": "87Rb", "quadrupole_coupling_size_MHz": 9.21, "highest_NQR_line_MHz": 4.81}, "Li": {"Vzz_1e21_V_per_m2": -0.047, "asymmetry": 0.8, "isotope": "7Li", "quadrupole_coupling_size_MHz": 0.045, "highest_NQR_line_MHz": 0.025}, "Ge": {"Vzz_1e21_V_per_m2": -10.4, "asymmetry": 0.18, "isotope": "73Ge", "quadrupole_coupling_size_MHz": 49.1, "highest_NQR_line_MHz": 8.15}, "Cl1": {"Vzz_1e21_V_per_m2": 12.8, "asymmetry": 0.29, "Vzz_axis": "towards a neighbouring Ge", "isotope": "35Cl", "quadrupole_coupling_size_MHz": 25.3, "highest_NQR_line_MHz": 12.8}, "Cl2": {"Vzz_1e21_V_per_m2": 13.7, "asymmetry": 0.16, "Vzz_axis": "towards a neighbouring Ge", "isotope": "35Cl", "quadrupole_coupling_size_MHz": 27.0, "highest_NQR_line_MHz": 13.6}, "Cl3": {"Vzz_1e21_V_per_m2": 15.1, "asymmetry": 0.22, "Vzz_axis": "towards a neighbouring Ge", "isotope": "35Cl", "quadrupole_coupling_size_MHz": 29.9, "highest_NQR_line_MHz": 15.1}}}, "structure": {"cell": {"a": 11.621, "b": 11.424, "c": 9.011, "beta": 116.46}, "sites": [["Rb", "4e", 0, 0.172, 0.25], ["Li", "4e", 0, 0.783, 0.25], ["Ge", "8f", 0.1585, 0.4602, 0.183], ["Cl", "8f", 0.1402, 0.3564, -0.0538], ["Cl", "8f", 0.117, 0.0736, 0.6667], ["Cl", "8f", 0.1858, 0.3627, 0.5788]], "relaxed_in": "r²SCAN+rVV10", "starting_structure": "a calculated one from the Alexandria database"}, "ground_state": {"method": "r²SCAN+rVV10", "program": "dft", "energy_above_hull_meV_per_atom": 55, "magnetic_order": "none"}, "notes_on_the_results": {"notes": ["By Löwdin's projections, Cl1's p orbital along the axis of Vzz holds 1.66 electrons, and the two across it 1.91 each on average; Cl2's p orbital along the axis of Vzz holds 1.65 electrons, and the two across it 1.93 each on average; Cl3's p orbital along the axis of Vzz holds 1.61 electrons, and the two across it 1.92 each on average. These counts move charge from anions to cations, so they compare only between sites with like neighbours, and to about 0.03 electron. In our tests such counts followed large changes of a gradient, but not always those of about 10%.", "The remaining notes are on the crystal's structure and ground state.", "The crystal's relaxation moved far from the starting structure."]}, "run_times": {"this_property": ["r²SCAN+rVV10 single point with electric field gradients (20 atoms, 80 k-points): 16 s on 16 vCPUs (Intel Xeon).", "r²SCAN+rVV10 single point (20 atoms, 80 k-points): 46 s on 16 vCPUs (Intel Xeon).", "Together these used 17 vCPU-minutes."]}}